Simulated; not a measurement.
{"formula": "Rb2Ni3RhF12", "space_group": "R-3m", "property": "Bader charges", "method": {"name": "r²SCAN+U (U = 2.4 eV on Ni), with Bader's analysis of the density", "program": "our DFT code", "known_error": "In our tests on over 100 crystals, our DFT code's and VASP's mean charges of an element differed by 0.01 e in the median, and by about 0.3 e at most, in perchlorates, where our DFT code's match a calculation with all the electrons."}, "notes": ["Sites are numbered by element in the order of the structure's list, and are given only where an element's atoms differ by 0.05 e or more.", "A Bader charge is not an oxidation state: in a salt it's usually smaller, and in an alloy it also counts how the atoms share the space.", "Our own script averages the atoms' charges, and gives any maximum of the density on a bond between two like atoms of a non-metal or metalloid to those atoms.", "Electrons between the atoms, as in an electride, count as an atom's unless the density has a maximum there.", "The remaining notes are on the crystal's structure and ground state.", "r²SCAN+U can choose the wrong magnetic order, or give one to a crystal that really has none."], "caution": "The crystal's structure or ground state is in some doubt; see the notes after the results.", "structure": {"cell": {"a": 7.167, "c": 18.069}, "sites": [["Rb", "6c", 0, 0, 0.3883], ["Ni", "9d", 0.5, 0, 0.5], ["Rh", "3a", 0, 0, 0], ["F", "18h", 0.1335, 0.8665, 0.9433], ["F", "18h", 0.1319, 0.8681, 0.1886]], "relaxed_in": "r²SCAN+U (U = 2.4 eV on Ni)", "starting_structure": "a calculated one from the Alexandria database"}, "values": {"mean_charges_e": {"Rb": 0.94, "Ni": 1.56, "Rh": 1.83, "F": -0.7}, "charges_of_unlike_sites_e": {"F1": -0.66, "F2": -0.74}, "mean_basin_volumes_Å3": {"Rb": 29.4, "Ni": 8.3, "Rh": 11.3, "F": 14.2}}, "ground_state": {"method": "r²SCAN+U", "program": "our DFT code", "energy_above_hull_meV_per_atom": 51, "magnetic_order": "ferromagnetic"}, "notes_on_the_results": {"notes": ["The remaining notes are on the crystal's structure and ground state.", "The ground state's Fermi level lies about 0.4 eV below a gap of about 2.1 eV, with 1 hole between them for every 18 atoms.", "The crystal comes out as a metal with its U, which suits insulators: a U favours moments, and an order of charges or orbitals that would open a gap can be missed."]}, "run_times": {"this_property": ["Our DFT code, r²SCAN+U single point with Bader charges (18 atoms, 392 k-points, spin-polarised): 78 s on 16 vCPUs (Intel Xeon)."]}}